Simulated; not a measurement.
{"formula": "Cs2TeBr2F4", "space_group": "I4/mmm", "property": "spin–orbit splittings at the band edges", "method": {"name": "r²SCAN with spin–orbit coupling", "program": "dft", "known_error": "In our tests on 11 semiconductors with no atom heavier than tellurium, r²SCAN's split-off energies were typically 5% under the measured ones (in Carrier and Wei, arXiv:cond-mat/0403409), while its gaps are usually too narrow, and its spin splittings have had only one test against measurement (Sakano et al., arXiv:1205.3005)."}, "notes": ["The bands, and so the gap, were made self-consistent with spin–orbit coupling, with no atom moved.", "The crystal has an inversion, which with time reversal keeps every level twofold, so no band's spins are split.", "Coordinates of k are in the reciprocal axes of the conventional cell.", "The remaining notes are on the crystal's structure and ground state.", "The gap of a halide in r²SCAN+rVV10 is typically 25 to 35% too narrow, by our tests."], "structure": {"cell": {"a": 7.559, "c": 9.588}, "sites": [["Cs", "4d", 0, 0.5, 0.25], ["Te", "2a", 0, 0, 0], ["Br", "4e", 0, 0, 0.2897], ["F", "8i", 0.2721, 0, 0]], "relaxed_in": "r²SCAN+rVV10", "starting_structure": "a calculated one, made by putting other elements into a structure from the Materials Project or the Crystallography Open Database and relaxing it with the learned potential PET-OMat"}, "values": {"r²SCAN_gap_without_the_coupling_eV": 2.69, "r²SCAN_gap_with_the_coupling_eV": 2.61, "valence_top_at": "zone-boundary point k = (0.5, 0.5, 0.5)", "conduction_bottom_at": "zone-boundary point k = (0.5, 0.5, 0.5)", "valence_spin_splitting_meV": 0, "valence_spin_splitting_coefficient_α_eV_Å": 0, "conduction_spin_splitting_meV": 0, "conduction_spin_splitting_coefficient_α_eV_Å": 0}, "ground_state": {"method": "r²SCAN+rVV10", "program": "dft", "energy_above_hull_meV_per_atom": 91, "magnetic_order": "none"}, "notes_on_the_results": {"notes": ["Without the coupling, neither edge is a threefold level that lies clear of the other bands, so no split-off energy is given."]}, "run_times": {"this_property": ["r²SCAN single point, 2 runs (9 atoms): 6 s (45 k-points) and 9 s (144 k-points) on 4 vCPUs (Intel Xeon).", "r²SCAN single point with band energies, 2 runs (9 atoms, 45 k-points): 9 s (bands at 17 k-points) and 12 s (bands at 37 k-points) on 4 vCPUs (Intel Xeon).", "r²SCAN+SOC single point with band energies (9 atoms, 45 k-points, with a search for the band edges over many further k-points): 14 s on 16 vCPUs (Intel Xeon).", "Together these used 6.1 vCPU-minutes."]}}